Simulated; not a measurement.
{"formula": "CsBrF6", "space_group": "R-3", "property": "infrared spectrum", "method": {"name": "r²SCAN, from the harmonic vibrations at Γ and the Born charges", "program": "dft", "known_error": "In our tests of r²SCAN on 200 measured infrared and Raman lines of 41 crystals, half of the frequencies were within 1.6% and nine in ten within 7%, soft ones worst, but no intensity was compared with a measurement."}, "notes": ["By symmetry, the optical modes are 3Ag + 3Eg, seen in Raman spectra alone; and 4Au + 4Eu, seen in infrared spectra alone.", "Only a few kinds of bond are examined in naming a mode's motion, so it may also stretch others.", "The lines are at their harmonic, transverse frequencies. Stability away from Γ wasn't calculated. Intensities are areas, averaged over directions and for a mole of the formula as it's written. A relative one has the largest as 100, and is null where symmetry forbids the line. Brackets give the direction of the field that is absorbed. Only the main shares of the kinetic energy are given.", "The remaining notes are on the crystal's structure and ground state.", "The gap of a halide in r²SCAN is typically 25 to 35% too narrow, by our tests."], "structure": {"cell": {"a": 7.886, "c": 8.006}, "sites": [["Cs", "3a", 0, 0, 0], ["Br", "3b", 0, 0, 0.5], ["F", "18f", 0.0521, 0.2139, 0.6377]], "relaxed_in": "r²SCAN", "starting_structure": "a measured one from the Crystallography Open Database"}, "values": {"infrared_active_lines": 8, "strongest_line_cm-1": 484, "its_intensity_km_per_mol": 1459, "total_intensity_km_per_mol": 2435, "highest_polar_longitudinal_frequency_cm-1": 589, "lines": [{"frequency_cm-1": 67, "symmetry": "Eu (⊥ c)", "relative_intensity": 4, "raman_active": false, "kinetic_energy": "Cs 59%, F 25%, Br 17%"}, {"frequency_cm-1": 67, "symmetry": "Ag", "relative_intensity": null, "raman_active": true, "kinetic_energy": "F 100%", "motion": "turns BrF₆ groups"}, {"frequency_cm-1": 70, "symmetry": "Au (∥ c)", "relative_intensity": 3, "raman_active": false, "kinetic_energy": "Cs 59%, F 26%, Br 15%"}, {"frequency_cm-1": 74, "symmetry": "Eg", "relative_intensity": null, "raman_active": true, "kinetic_energy": "F 100%", "motion": "turns BrF₆ groups"}, {"frequency_cm-1": 153, "symmetry": "Eu (⊥ c)", "relative_intensity": 2, "raman_active": false, "kinetic_energy": "F 93%", "motion": "bends BrF₆ groups"}, {"frequency_cm-1": 165, "symmetry": "Au (∥ c)", "relative_intensity": 0, "raman_active": false, "kinetic_energy": "F 100%", "motion": "bends BrF₆ groups"}, {"frequency_cm-1": 183, "symmetry": "Eu (⊥ c)", "relative_intensity": 0, "raman_active": false, "kinetic_energy": "F 96%", "motion": "bends BrF₆ groups"}, {"frequency_cm-1": 196, "symmetry": "Au (∥ c)", "relative_intensity": 0, "raman_active": false, "kinetic_energy": "F 91%", "motion": "bends BrF₆ groups"}, {"frequency_cm-1": 239, "symmetry": "Ag", "relative_intensity": null, "raman_active": true, "kinetic_energy": "F 100%", "motion": "bends BrF₆ groups"}, {"frequency_cm-1": 241, "symmetry": "Eg", "relative_intensity": null, "raman_active": true, "kinetic_energy": "F 100%", "motion": "bends BrF₆ groups"}, {"frequency_cm-1": 426, "symmetry": "Eg", "relative_intensity": null, "raman_active": true, "kinetic_energy": "F 100%", "motion": "stretches Br–F antisymmetrically"}, {"frequency_cm-1": 473, "symmetry": "Au (∥ c)", "relative_intensity": 57, "raman_active": false, "kinetic_energy": "Br 51%, F 48%", "motion": "stretches Br–F antisymmetrically"}, {"frequency_cm-1": 484, "symmetry": "Eu (⊥ c)", "relative_intensity": 100, "raman_active": false, "kinetic_energy": "F 52%, Br 48%", "motion": "stretches Br–F antisymmetrically"}, {"frequency_cm-1": 558, "symmetry": "Ag", "relative_intensity": null, "raman_active": true, "kinetic_energy": "F 100%", "motion": "stretches Br–F symmetrically"}]}, "ground_state": {"method": "r²SCAN", "program": "dft", "energy_above_hull_meV_per_atom": 0, "magnetic_order": "none"}, "notes_on_the_results": {"notes": ["The Born charges, as means over directions and each element's atoms, are 1.41 for Cs, 4.55 for Br and −0.99 for F. A line's dipole needn't follow from the mean Born charges, since their principal values run from −2.24 to −0.33 for F."]}, "run_times": {"this_property": ["r²SCAN DFPT Γ-point phonons, permittivity and Born charges with their ground state (8 atoms, 81 k-points, further k-points of its own for the field's response): 15 s on 16 vCPUs (AMD EPYC)."]}}